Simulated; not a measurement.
{"formula": "LaYSbAs", "space_group": "R3m", "property": "band gap", "method": {"name": "HSE06, without phonons or spin–orbit coupling, but for the values that name the coupling", "program": "dft", "known_error": "In our tests HSE06 closed several narrow gaps, of up to 0.3 eV, and an optical one of 0.75 eV. A zero can also be false where the real crystal has a lower symmetry."}, "values": {"band_gap_eV": 0.0, "band_gap_with_spin_orbit_eV": 0.0}, "structure": {"cell": {"a": 4.356, "c": 21.469}, "sites": [["La", "3a", 0, 0, 0], ["Y", "3a", 0, 0, 0.4897], ["Sb", "3a", 0, 0, 0.2399], ["As", "3a", 0, 0, 0.7485]], "relaxed_in": "r²SCAN+rVV10", "starting_structure": "a calculated one from the Alexandria database"}, "ground_state": {"method": "r²SCAN+rVV10", "program": "dft", "energy_above_hull_meV_per_atom": 55, "band_gap_eV": 0.0, "band_gap_with_spin_orbit_eV": 0.0, "magnetic_order": "none"}, "notes_on_the_results": {"notes": ["The valence and conduction bands overlap, by at least 0.55 eV.", "When HSE06 is made self-consistent with spin–orbit coupling, any gap is still under 0.05 eV."]}, "run_times": {"this_property": ["HSE06 single point (4 atoms, 108 k-points): 16 s on 16 vCPUs (AMD EPYC).", "HSE06+SOC single point (4 atoms, 108 k-points): 74 s on 16 vCPUs (AMD EPYC).", "Together these used 24 vCPU-minutes."]}}